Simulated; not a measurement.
{"material": "amorphous Zr₁O₁.₄₅N₀.₃₆ on GaN", "family": "amorphous insulators on GaN and silicon carbide", "design": {"channel": "GaN", "host": "Zr", "guest": "Zr", "share": 0.4, "nitrogen": 0.2}, "what": "one cell of amorphous Zr₁O₁.₄₅N₀.₃₆", "formula": "Zr36N14O51", "method": "Quenched from the melt with the learned potential PET-MAD, which also gave the vibrations, and relaxed with its cell in r²SCAN (our DFT code). The gap with vibrations is from one snapshot, so its difference from the gap at rest is noisy. A gap is at Γ. It passes over one filled level for every 20 anions, and up to as many empty ones that are spread over fewer than ten atoms. The optical permittivity is from r²SCAN in VASP.", "check_against_measurements": {"summary": "Barriers for holes were compared with 18 photoemission values from three groups, mostly of simple oxides on GaN. A change of insulator within one group's values was 0.63 eV off, against 1.03 eV for predicting no change, but among the metal oxides alone it was hardly better than predicting no change. Barriers for electrons failed the same check (1.6 eV off, no better than no change), and oxynitrides, the interface's own dipole and the other properties are unchecked.", "properties": {"barrier for holes": {"bar": "missed, with an error in a change of 0.63 eV, where 0.5 was allowed and predicting no change gives 1.03", "least_change_taken_as_resolved": "0.65 eV"}}, "failed": {"barrier for electrons": "an error in a change of 1.63 eV, against a bar of 0.50 and 1.60 for predicting no change"}}, "known_limit": "Against 12 measured cases on GaN and SiC, ten of this method's conduction edges were within about 0.8 eV, as often high as low. MgO's was about 3 eV too low, and that of an oxide of Al and Ti 1.5 eV too high. So a change in the barrier for electrons between insulators was no better than predicting none.", "caveats": ["By our own rule, a cell is partly crystallised if its cations' strongest Bragg peak is over half a perfect crystal's. Glassy ones have 0.15 to 0.4 of it, and some lie between.", "The hybrid's gaps of these glasses can miss those of real films by about 2 eV either way. Silica's is 9.9 eV against a measured 8.9 (Afanas'ev and Stesmans, 2000), and MgO's barriers on GaN are 2.3 eV for holes and 0.1 for electrons, against a measured 1.2 and 2.8 (Supardan and colleagues, 2019)."], "quench_ps": 13.8, "partly_crystallised": false, "density_g_cm3": 5.291, "optical_permittivity_zz": 5.249, "gap_ev": {"r2scan": 3.283, "hse06": 4.108, "dielectric_dependent_pbe0": 4.383, "dielectric_dependent_pbe0_with_vibrations": 4.089}, "cations": {"Zr": {"anions_around": 6.25, "median_bond_angstrom": 2.136}}, "largest_force_left_ev_angstrom": 0.038, "structure_from_learned_potential": {"lattice_angstrom": [[11.079, 0.0, 0.0], [0.0, 11.079, 0.0], [0.0, 0.0, 11.079]], "sites_fractional": [["O", 0.3307, 0.5283, 0.6319], ["O", 0.5318, 0.8386, 0.6991], ["O", 0.1675, 0.1211, 0.5103], ["O", 0.1843, 0.0818, 0.2257], ["Zr", 0.3188, 0.0053, 0.0936], ["N", 0.7249, 0.3425, 0.2286], ["O", 0.6562, 0.6563, 0.3472], ["O", 0.7062, 0.5606, 0.8315], ["N", 0.639, 0.0933, 0.627], ["Zr", 0.3884, 0.2562, 0.9592], ["Zr", 0.3063, 0.0633, 0.3826], ["O", 0.0429, 0.2706, 0.6974], ["O", 0.9604, 0.9169, 0.4538], ["Zr", 0.9177, 0.9328, 0.8366], ["O", 0.7054, 0.1183, 0.3811], ["O", 0.2169, 0.6091, 0.983], ["Zr", 0.3009, 0.7624, 0.3148], ["O", 0.0928, 0.7829, 0.6743], ["O", 0.3976, 0.7347, 0.4614], ["O", 0.7335, 0.8536, 0.5037], ["Zr", 0.1978, 0.8471, 0.8208], ["Zr", 0.6118, 0.4501, 0.9546], ["O", 0.2261, 0.1447, 0.9986], ["Zr", 0.4051, 0.6986, 0.973], ["O", 0.1486, 0.7993, 0.1919], ["Zr", 0.6543, 0.4702, 0.3449], ["Zr", 0.2644, 0.4972, 0.8093], ["Zr", 0.9673, 0.6431, 0.6484], ["N", 0.5772, 0.7521, 0.9892], ["O", 0.9095, 0.1635, 0.4811], ["Zr", 0.6475, 0.2003, 0.7904], ["N", 0.2738, 0.3157, 0.8152], ["N", 0.6416, 0.2628, 0.9722], ["Zr", 0.586, 0.708, 0.1797], ["Zr", 0.0788, 0.6837, 0.0631], ["O", 0.3206, 0.6996, 0.7942], ["Zr", 0.7943, 0.941, 0.1608], ["Zr", 0.5776, 0.2132, 0.1668], ["Zr", 0.3264, 0.429, 0.4667], ["Zr", 0.4598, 0.0042, 0.6791], ["O", 0.3723, 0.9326, 0.2547], ["Zr", 0.8274, 0.2195, 0.0041], ["N", 0.8365, 0.7689, 0.7718], ["O", 0.793, 0.305, 0.7485], ["Zr", 0.5592, 0.201, 0.4776], ["Zr", 0.6936, 0.7581, 0.6539], ["Zr", 0.8503, 0.2174, 0.3046], ["Zr", 0.3365, 0.4735, 0.1885], ["N", 0.1995, 0.9058, 0.4172], ["O", 0.9522, 0.2845, 0.1493], ["O", 0.8397, 0.4034, 0.9653], ["O", 0.6512, 0.8724, 0.2253], ["N", 0.1057, 0.0067, 0.7824], ["O", 0.8953, 0.4709, 0.652], ["O", 0.5712, 0.6124, 0.6369], ["O", 0.4779, 0.3676, 0.1003], ["N", 0.6886, 0.5641, 0.0979], ["N", 0.657, 0.3695, 0.4976], ["O", 0.9735, 0.3464, 0.3723], ["O", 0.0049, 0.2466, 0.9238], ["Zr", 0.1425, 0.1812, 0.8305], ["Zr", 0.8354, 0.7185, 0.3962], ["O", 0.8082, 0.0877, 0.8774], ["O", 0.4628, 0.4632, 0.3329], ["Zr", 0.0577, 0.5163, 0.3642], ["N", 0.231, 0.3449, 0.2945], ["O", 0.9338, 0.0532, 0.2394], ["O", 0.4348, 0.5161, 0.9158], ["O", 0.1441, 0.4285, 0.5125], ["O", 0.0478, 0.532, 0.1762], ["O", 0.8217, 0.8755, 0.9981], ["O", 0.9101, 0.9882, 0.6621], ["O", 0.5743, 0.3672, 0.7633], ["O", 0.8521, 0.5466, 0.3149], ["O", 0.464, 0.1285, 0.8115], ["O", 0.0525, 0.8202, 0.9335], ["O", 0.9096, 0.6288, 0.0201], ["O", 0.2992, 0.9141, 0.6716], ["O", 0.3158, 0.8718, 0.9663], ["Zr", 0.7005, 0.4573, 0.6559], ["Zr", 0.0581, 0.2654, 0.5196], ["O", 0.3965, 0.2826, 0.5236], ["N", 0.0014, 0.6587, 0.4683], ["O", 0.238, 0.582, 0.3335], ["N", 0.4017, 0.669, 0.1646], ["Zr", 0.8611, 0.4822, 0.1377], ["O", 0.7432, 0.1191, 0.1388], ["Zr", 0.9487, 0.3913, 0.8062], ["Zr", 0.7901, 0.0293, 0.5306], ["Zr", 0.0961, 0.9468, 0.5809], ["Zr", 0.054, 0.9253, 0.2963], ["N", 0.4532, 0.1135, 0.0669], ["O", 0.0774, 0.5311, 0.7818], ["O", 0.436, 0.0435, 0.5064], ["O", 0.4712, 0.1765, 0.3135], ["Zr", 0.4128, 0.6976, 0.6321], ["O", 0.9051, 0.8106, 0.2437], ["O", 0.2504, 0.3675, 0.0577], ["Zr", 0.7538, 0.7004, 0.9449], ["Zr", 0.1443, 0.261, 0.1599], ["O", 0.7867, 0.6314, 0.5642]]}, "structure_after_r2scan": {"lattice_angstrom": [[11.037, 0.053, 0.245], [0.053, 10.809, -0.209], [0.245, -0.209, 11.313]], "sites_fractional": [["O", 0.3252, 0.5286, 0.6272], ["O", 0.5354, 0.84, 0.6964], ["O", 0.1537, 0.1315, 0.5098], ["O", 0.1803, 0.0909, 0.2379], ["Zr", 0.3093, 0.0089, 0.0968], ["N", 0.7166, 0.3441, 0.2357], ["O", 0.6617, 0.6627, 0.3422], ["O", 0.7254, 0.5566, 0.8233], ["N", 0.6332, 0.0906, 0.6236], ["Zr", 0.3829, 0.2725, 0.9655], ["Zr", 0.308, 0.09, 0.3881], ["O", 0.0589, 0.2688, 0.7049], ["O", 0.9604, 0.9316, 0.4554], ["Zr", 0.921, 0.9326, 0.8346], ["O", 0.7141, 0.0992, 0.3834], ["O", 0.2108, 0.613, 0.9692], ["Zr", 0.3046, 0.7756, 0.3207], ["O", 0.0901, 0.7771, 0.6771], ["O", 0.4019, 0.7283, 0.4552], ["O", 0.7426, 0.8469, 0.5197], ["Zr", 0.2008, 0.8394, 0.821], ["Zr", 0.6158, 0.4532, 0.9514], ["O", 0.2075, 0.1457, 0.009], ["Zr", 0.4073, 0.6954, 0.972], ["O", 0.1517, 0.8094, 0.1914], ["Zr", 0.6512, 0.4732, 0.3569], ["Zr", 0.2575, 0.5016, 0.803], ["Zr", 0.9734, 0.6305, 0.6382], ["N", 0.5811, 0.7393, 0.9856], ["O", 0.8887, 0.1916, 0.4882], ["Zr", 0.6436, 0.1902, 0.793], ["N", 0.2724, 0.3194, 0.8271], ["N", 0.6362, 0.2626, 0.9715], ["Zr", 0.5855, 0.7052, 0.1786], ["Zr", 0.0796, 0.6907, 0.0648], ["O", 0.3325, 0.6929, 0.7953], ["Zr", 0.796, 0.9415, 0.1676], ["Zr", 0.5705, 0.2173, 0.161], ["Zr", 0.3225, 0.4276, 0.4624], ["Zr", 0.4565, 0.0038, 0.6731], ["O", 0.3696, 0.944, 0.2524], ["Zr", 0.821, 0.2153, 0.0008], ["N", 0.8419, 0.7698, 0.7727], ["O", 0.7929, 0.2947, 0.7422], ["Zr", 0.5639, 0.1881, 0.4728], ["Zr", 0.6959, 0.7487, 0.6641], ["Zr", 0.8448, 0.2211, 0.3045], ["Zr", 0.3409, 0.4792, 0.1949], ["N", 0.2001, 0.9132, 0.4182], ["O", 0.9394, 0.289, 0.1393], ["O", 0.8313, 0.4014, 0.9642], ["O", 0.6439, 0.875, 0.2148], ["N", 0.1189, 0.003, 0.776], ["O", 0.9091, 0.4437, 0.6302], ["O", 0.5717, 0.6062, 0.6384], ["O", 0.4822, 0.3782, 0.1054], ["N", 0.6972, 0.5675, 0.0939], ["N", 0.6512, 0.3614, 0.4983], ["O", 0.0052, 0.3242, 0.3449], ["O", 0.9887, 0.2367, 0.9128], ["Zr", 0.1461, 0.1791, 0.8398], ["Zr", 0.8364, 0.7199, 0.3995], ["O", 0.794, 0.0793, 0.8728], ["O", 0.4644, 0.4718, 0.3384], ["Zr", 0.0617, 0.5179, 0.3576], ["N", 0.2434, 0.348, 0.3042], ["O", 0.9351, 0.0603, 0.2375], ["O", 0.4321, 0.5037, 0.9208], ["O", 0.1332, 0.442, 0.5109], ["O", 0.0532, 0.5316, 0.1729], ["O", 0.8246, 0.8782, 0.0024], ["O", 0.9191, 0.9988, 0.6659], ["O", 0.5789, 0.3656, 0.7685], ["O", 0.8593, 0.5372, 0.3184], ["O", 0.4597, 0.126, 0.8119], ["O", 0.0537, 0.8272, 0.9364], ["O", 0.9169, 0.6264, 0.0215], ["O", 0.3072, 0.8871, 0.6625], ["O", 0.3138, 0.8716, 0.9656], ["Zr", 0.7038, 0.4464, 0.6534], ["Zr", 0.0406, 0.2795, 0.5311], ["O", 0.3819, 0.2677, 0.5043], ["N", 0.0029, 0.6667, 0.4647], ["O", 0.2351, 0.5925, 0.3305], ["N", 0.4008, 0.6703, 0.1601], ["Zr", 0.8648, 0.4813, 0.1364], ["O", 0.7392, 0.1195, 0.1385], ["Zr", 0.9413, 0.3846, 0.8012], ["Zr", 0.8007, 0.0317, 0.5373], ["Zr", 0.1009, 0.9432, 0.5832], ["Zr", 0.0575, 0.9366, 0.3013], ["N", 0.4386, 0.1268, 0.0677], ["O", 0.0703, 0.5279, 0.7766], ["O", 0.4308, 0.0379, 0.5039], ["O", 0.4806, 0.1677, 0.3119], ["Zr", 0.4126, 0.7008, 0.6253], ["O", 0.9042, 0.813, 0.2513], ["O", 0.2478, 0.3713, 0.0755], ["Zr", 0.7649, 0.6993, 0.9451], ["Zr", 0.1347, 0.269, 0.182], ["O", 0.7909, 0.6173, 0.5665]]}, "run_times": ["r²SCAN and HSE06 on the channel's crystal in our DFT code (4 atoms): 11 s on 16 vCPUs (Intel Xeon).", "melt, quench and vibrations of the glass with PET-MAD, 6 runs (101 atoms): 2,112 to 2,162 s each on 4 vCPUs (AMD EPYC).", "r²SCAN relaxation of the glass in our DFT code, 6 runs (101 atoms): 88 to 740 s each on 16 vCPUs (AMD EPYC).", "levels of the glass in our DFT code, once with HSE06 and twice with dielectric-dependent PBE0, 6 runs (101 atoms): 194 to 850 s each on 16 vCPUs (AMD EPYC, Intel Xeon).", "melt and quench of the insulator on the channel with PET-MAD, 10 runs (283 atoms): 1,457 to 4,417 s each on 16 vCPUs (AMD EPYC).", "r²SCAN relaxation of the stack in our DFT code, 10 runs (373 atoms): 389 to 956 s each on 16 vCPUs (AMD EPYC, Intel Xeon)."]}